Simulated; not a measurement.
{"formula": "ZnInSn", "space_group": "P-1", "property": "plasma frequency and Fermi velocity", "method": {"name": "r²SCAN", "program": "The DFT code and BoltzTraP2 26.3.1", "known_error": "In our tests on 28 metals, its plasma frequencies missed the measured ones by 13% in the median and were mostly too high, most of all in the magnets Fe and FeSn, at 1.7 and 2.6 times the measured."}, "notes": ["BoltzTraP2 interpolated the bands from 13802 irreducible k-points. The sums over the Fermi surface are at 300 K, without spin–orbit coupling. The plasma frequency is Drude's, unscreened. All electrons are taken to have one mean free path λ, which isn't calculated. Correlations that make electrons heavier are left out.", "The remaining notes are on the crystal's structure and ground state.", "The crystal's structure is within 0.1 Å of space group C2/m.", "r²SCAN puts grey tin, the reference for Sn, about 0.1 eV per atom too far below white tin, the metal (against the real difference in Mehl et al., arXiv:2010.07168). So a metal's formation energy can be about 0.1 eV too high for each Sn atom, as our fit to measured intermetallics also finds, with a wide scatter. That changes its energy above the hull only where elemental Sn is a competing phase."], "structure": {"cell": {"a": 4.168, "b": 5.587, "c": 6.587, "alpha": 73.06, "beta": 71.44, "gamma": 89.75}, "sites": [["Zn", "2i", 0.2237, 0.3526, 0.0551], ["In", "2i", 0.4445, 0.7177, 0.6088], ["Sn", "2i", 0.147, 0.8242, 0.2026]], "relaxed_in": "r²SCAN", "starting_structure": "a calculated one from the Alexandria database"}, "values": {"plasma_frequency_eV": 7.89, "rms_fermi_velocity_1e5_m_per_s": 12.3, "resistivity_times_mean_free_path_1e-16_ohm_m2": 10.2, "lowest_plasma_frequency_eV": 7.22, "highest_plasma_frequency_eV": 8.61, "resistivity_times_mean_free_path_along_best_axis_1e-16_ohm_m2": 8.79, "resistivity_times_mean_free_path_along_worst_axis_1e-16_ohm_m2": 12.0}, "ground_state": {"method": "r²SCAN", "program": "dft", "energy_above_hull_meV_per_atom": 108, "magnetic_order": "none"}, "notes_on_the_results": {"notes": ["The plasma frequency is 8.61 eV at 2° from b, 7.79 at 2° from a and 7.22 at 2° from the normal to the ab plane, with a root mean square of 7.89. On their own k-mesh, these sums have 0.36 states per eV and atom at the Fermi level.", "The resistivity times λ is 8.79 × 10⁻¹⁶ Ω m² along b, 10.3 at 2° from a and 12.0 at 2° from the normal to the ab plane, with a harmonic mean of 10.2."]}, "run_times": {"this_property": ["r²SCAN single point with band energies, 20 runs (6 atoms, 330 k-points): from 8 s (bands at 320 k-points) to 25 s (bands at 1,604 k-points) on 16 vCPUs (AMD EPYC), summing to 5.7 min.", "BoltzTraP2, band interpolation and Boltzmann transport, 3 runs (6 atoms, 7 bands): from 14 s (295 irreducible k-points) to 33 s (2,107 irreducible k-points) on 4 vCPUs (AMD EPYC), summing to 65 s.", "BoltzTraP2, band interpolation and Boltzmann transport, 2 runs (6 atoms, 7 bands): 2.5 min (6,418 irreducible k-points) and 6.3 min (13,802 irreducible k-points) on 32 vCPUs (AMD EPYC).", "Together these used 6.3 vCPU-hours."]}}